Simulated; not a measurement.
{"formula": "Cu0.875Ag0.125AlS2", "space_group": "I-42d", "property": "random alloy", "of": {"alloy": "Cu1-xAgxAlS2", "x": 0.125}, "method": {"name": "r²SCAN on a special quasirandom cell of 128 atoms, at 0 K and without the entropy of mixing; the gap is HSE06's without spin–orbit coupling, self-consistent on one k-point, plus what a dense mesh adds in the end members, and with degenerate band edges averaged", "program": "The DFT code, and icet 4.0 for the arrangement", "known_error": "In our tests on 14 alloys of tetrahedral semiconductors, the gap (with spin–orbit coupling, where that was calculated) was on average 0.2 eV narrower than the measured one (mostly at low temperature); and six alloys' interaction parameters lay on average 0.03 eV from those fitted to phase diagrams, usually above."}, "notes": ["In our tests two codes' mixing energies differed by up to 1.3 meV per atom, which here would be 0.05 eV in the interaction parameter.", "The cell holds only 4 Ag atoms, so it is a rough stand-in for a random alloy, above all for the bowing.", "The distances are means over each shared site's 4 nearest atoms.", "The formation energy is relative to fcc Ag, fcc Cu, fcc Al and orthorhombic S₈.", "Our list of phases has no other structure of this formula, so none was compared.", "Coordinates of k are in the reciprocal axes of the conventional cell."], "structure": {"cell": {"a": 5.339, "c": 10.494}, "sites": [[{"Cu": 0.875, "Ag": 0.125}, "4a", 0, 0, 0], ["Al", "4b", 0, 0, 0.5], ["S", "8d", 0.2617, 0.25, 0.125]], "relaxed_in": "r²SCAN", "starting_structure": "one between the relaxed CuAlS2 and AgAlS2, both begun in the structure of CuAlS2, which is a measured one from the Crystallography Open Database"}, "values": {"band_gap_eV": 3.1, "band_gap_with_spin_orbit_eV": 3.09, "gap_type": "direct", "valence_top_at": "Γ", "conduction_bottom_at": "Γ", "gaps_to_the_conduction_edge_at_other_points_eV": {"zone-boundary point k = (0, 0, 1)": 3.38}, "bowing_at_this_x_eV": 0.51, "end_members_gaps_in_this_structure_eV": {"CuAlS2": 3.16, "AgAlS2": 3.16}, "mixing_energy_meV_per_atom": 6.0, "interaction_parameter_eV_per_shared_site": 0.22, "formation_energy_eV_per_atom": -0.958, "density_g_per_cm3": 3.56, "volume_Å3_per_atom": 18.7, "volume_above_vegards_law_percent": -0.1, "mean_nearest_neighbour_distances_Å": {"Cu–S": 2.31, "Ag–S": 2.5}}, "ground_state": {"method": "r²SCAN", "program": "dft", "energy_above_hull_meV_per_atom": 6}, "notes_on_the_results": {"notes": ["The structure is the supercell's average, in CuAlS2's symmetry, and the atoms lie up to 0.20 Å from its sites. A learned potential took the relaxation's first steps, and DFT finished it."]}, "run_times": {"this_property": ["r²SCAN single point, 7 runs (8 atoms): from 7 s (75 k-points, spin-polarised) to 10 s (245 k-points) on 4 vCPUs (AMD EPYC), summing to 57 s.", "r²SCAN relaxation, 3 runs (8 atoms): from 7 s (36 k-points, 5 steps) to 10 s (75 k-points, 4 steps) on 4 vCPUs (AMD EPYC), summing to 26 s.", "r²SCAN relaxation (128 atoms, 2×2×2 k-mesh, 4 steps): 96 s on 16 vCPUs (AMD EPYC).", "r²SCAN single point with band energies, 6 runs (8 atoms): from 6 s (75 k-points, bands at 11 k-points) to 11 s (75 k-points, bands at 61 k-points) on 4 vCPUs (AMD EPYC), summing to 45 s.", "r²SCAN single point with band energies (128 atoms, 1 k-point, bands at 6 k-points): 52 s on 16 vCPUs (AMD EPYC).", "The learned potential PET-MAD, first guess at the structure, which DFT may not use (8 atoms): 14 s on 4 vCPUs (AMD EPYC).", "The learned potential PET-MAD, relaxations of the shaken end members, with the choice of their supercell (128 atoms): 51 s on 4 vCPUs (Intel Xeon).", "HSE06 single point with band energies, 4 runs (8 atoms, bands at 4 k-points): from 13 s (75 k-points) to 21 s (16 k-points) on 16 vCPUs (AMD EPYC), summing to 68 s.", "icet and the learned potential PET-MAD, search for a special quasirandom structure, and its relaxation to start DFT from (128 atoms): 60 s on 4 vCPUs (Intel Xeon).", "r²SCAN+SOC single point with band energies, 2 runs (8 atoms, 16 k-points, bands at 4 k-points): 11 to 13 s each on 4 vCPUs (AMD EPYC).", "HSE06 single point with unfolded bands (128 atoms, 1 k-point, bands at 3 k-points): 26 min on 32 vCPUs (AMD EPYC).", "Together these used 15 vCPU-hours.", "Its runs, timed or not, include those on its pure end members."]}}